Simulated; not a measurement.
{"formula": "Mn3Ge", "space_group": "P6_3/mmc", "property": "dilute substitutional solute", "of": {"solute": "Zr"}, "method": {"name": "r²SCAN supercell, relaxed in a fixed cell and corrected for its strain", "program": "dft", "known_error": "In pure non-magnetic metals, plain r²SCAN missed 22 measured heats of solution by 0.13 eV on average and up to 0.5, 32 changes of volume by 0.6 Å³ and up to 3.8, with transition metals' the worst, and 18 bindings with a vacancy by 0.07 eV and up to 0.2, and all three heats at saturation were 0.3 to 0.7 eV too high; no compound was checked; no magnet was checked in this functional."}, "notes": ["Those differ slightly, which adds to the error of any difference between the runs, and can by itself fail a check.", "One atom of Zr took the place of one of Mn or Ge in a ferrimagnetic supercell of 64 atoms that repeats every 10.3 Å, and the atoms were relaxed in the fixed cell. Each of three unlike sites was calculated.", "No site between the atoms was calculated. Each relaxation kept its starting symmetry, so a lower form with less would have been missed. Zero-point motion and the entropy of vibrations are left out.", "The remaining notes are on the crystal's structure and ground state.", "A real form can lie above another if it is made at high pressure or temperature. DFT can also misrank two forms, as r²SCAN puts rutile above anatase, and hcp Co above bcc.", "r²SCAN can give a metal moments that are too large, or that the real one lacks, and can choose the wrong order.", "r²SCAN's large moments on Mn made several metals' volumes over 5% too large in our tests."], "caution": "The crystal's structure or ground state is in some doubt; see the notes after the results.", "values": {"replaces": "Mn", "heat_of_solution_from_its_element_eV": -0.05, "chemical_potential_of_the_replaced_atom_for_that_heat_from_its_element_eV": -0.05, "heat_of_solution_at_saturation_eV": 1.54, "change_of_volume_Å3_per_solute_atom": 14.9, "solute_moment_μB": -0.5}, "structure": {"cell": {"a": 5.35, "c": 4.41}, "sites": [["Mn", "6h", 0.8339, 0.6678, 0.25], ["Ge", "2c", "1/3", "2/3", 0.25]], "relaxed_in": "r²SCAN", "starting_structure": "a calculated one from the Materials Project"}, "ground_state": {"method": "r²SCAN", "program": "dft", "energy_above_hull_meV_per_atom": 36, "magnetic_order": "ferrimagnetic"}, "notes_on_the_results": {"notes": ["Its heat of solution on Mn is −0.05 eV, counted from ω-Zr (space group P6/mmm, lower in r²SCAN than its usual form), so dissolving it gives off heat. That is for the growth of the host that favours the solute most, with a chemical potential, counted from the element at 0 K, of −0.05 eV for Mn, in equilibrium with solid Mn₅Ge₂ from the Materials Project. It would be 0.11 eV on Mn and 1.17 eV on Ge, in the growth that favours each. At saturation the heat on Mn is 1.54 eV, with chemical potentials, counted from the elements at 0 K, of −1.59 eV for Zr and −0.05 eV for Mn, in equilibrium with solid Mn₄Ge from our own calculations and solid ZrMnGe from the Materials Project. That heat depends on how stable solid Mn₄Ge really is, for which only a predicted structure was used. The higher that is, the less dissolves. The host lies 36 meV per atom above its competing phases, which set the chemical potentials. Its own atoms' are on average that much higher, and one element's may be several times that, which would shift the heats.", "Relaxing moves the nearest atoms: 4 Ge by 0.06 Å outwards on average; 8 Mn by 0.06 Å outwards on average. By the cell's stress and the host's bulk modulus, each atom of Zr would swell the crystal by 14.9 Å³, or 109% of a mean atom's volume. For the fixed cell's strain, 0.04 eV has been taken off its energy there. For so large a misfit, larger cells changed the heats by up to 0.2 eV in our tests. The Zr has a moment of 0.49 μB, against the host's. It changes the crystal's net moment by +1.94 μB.", "The remaining notes are on the crystal's structure and ground state.", "Another structure of this formula, one from our own calculations in space group I4/mmm, lies 29 meV per atom below the crystal.", "A non-collinear magnetic order, of which none was calculated, is likely to be lower.", "In its magnetic order, a distortion strains the crystal by up to 0.6% and shifts atoms by up to 0.06 Å, which is averaged out in the structure that is given."]}, "run_times": {"this_property": ["Choice of a supercell: 2 s on 16 vCPUs (Intel Xeon).", "r²SCAN single point (8 atoms, 1,536 k-points, spin-polarised): 42 s on 4 vCPUs (Intel Xeon 6975P-C).", "r²SCAN single point, 8 runs (spin-polarised): from 21 s (8 atoms, 1,536 k-points) to 7.4 min (64 atoms, 192 k-points) on 16 vCPUs (AMD EPYC), summing to 24 min.", "r²SCAN single point (64 atoms, 192 k-points, spin-polarised): 5.0 min on 32 vCPUs (AMD EPYC).", "r²SCAN relaxation in a fixed cell, 6 runs (64 atoms, 3×3×3 k-mesh, spin-polarised): from 3.8 min (5 steps) to 6.1 min (7 steps) on 16 vCPUs (AMD EPYC), summing to 27 min.", "r²SCAN single point, 2 runs (64 atoms, 3×3×3 k-mesh, spin-polarised): 6.8 to 7.1 min each on 16 vCPUs (AMD EPYC).", "Together these used 20 vCPU-hours.", "Its runs, timed or not, include those on the perfect crystal, but not any shared ones behind its elements' energies and its competing phases."]}}